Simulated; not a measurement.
{"title": "Alkene elimination, on α-cristobalite SiO₂(101) with 4.9 single silanols per nm²: first Hf(OiPr)₄ monomer binds at O–H and loses OiPr as iPrOH; and in this step the grafted group's OiPr loses an alkene", "sort": "alkene elimination", "process": "Steps of this sort occur in a precursor's thermal decomposition, as in chemical vapour deposition. These molecules and this surface are one of many combinations that were calculated for comparison, and need not be a working process.", "equation": "O–Hf(OiPr)₃* → O–Hf(OH)(OiPr)₂* + MeCH=CH₂", "notation": "A star marks what is bound to the surface. The atoms before a grafted atom count the surface's hydrogens that its ligands have taken, and it may be bonded to more. OiPr is isopropoxo.", "surface": "α-cristobalite SiO₂(101) with 4.9 single silanols per nm², carrying the product of O–H* + Hf(OiPr)₄ → O–Hf(OiPr)₃* + iPrOH. Its Hf atom is bonded to one O and one OH of the face's own", "molecules": ["Hf(OiPr)₄, tetraisopropoxohafnium"], "series": [{"series": "on α-cristobalite SiO₂(101) with 4.9 single silanols per nm²: first M(OiPr)₄ binds at O–H and loses OiPr as iPrOH; and in this step the grafted group's OiPr loses an alkene", "what_changes": "the central atom M", "here": "Hf"}, {"series": "on α-cristobalite SiO₂(101) with 4.9 single silanols per nm²: first HfL₄ binds at O–H and loses L as HL; and in this step the grafted group's L loses an alkene", "what_changes": "the ligand L", "here": "OiPr"}], "method": {"slab": "The slab was cut from the bulk crystal, with two sheets of tetrahedra. Its lowest layers are held at the bulk's places, and their cut bonds are capped with H. Its top was annealed with the learned potential PET-MAD-S 1.6, and r²SCAN+rVV10 then chose among several forms. The cell has r²SCAN+rVV10's own lattice constants. For this record DFT relaxed all but the 40 held atoms of the slab's 145 (HfSi₃₂C₉H₃₆O₆₇), in a periodic cell of 12.86 by 12.86 Å at 99° (1.63 nm²) that is 25 Å high. Any DFT that went into making the slab beforehand, as for its lattice constants, was done in our DFT code, another plane-wave PAW code.", "dft": "Plane-wave PAW DFT in VASP 6.6.1, with a cutoff of 500 eV, the Γ point alone, Gaussian smearing of 0.01 eV and a dipole correction. Each gas is one molecule in a box, at the same cutoff. The PAW datasets are VASP's C_GW_new, H_GW, Hf_sv_GW, O_GW_new and Si, whose projectors are applied in real space on slabs. Structures were converged on r²SCAN+rVV10's own forces, to 0.03 eV/Å unless a doubt says otherwise, by our optimiser, in which a learned potential only chooses the next point. Each energy is then a single point from a fresh start, with its total moment held at a whole number. Where a closed shell on a slab had orbitals that polarise easily, or a narrow gap, a start with opposed moments was tried too, and a triplet if that won, if the gap was narrow or, in r²SCAN+rVV10, if one atom had filled and empty levels close together. A molecule with a small gap was tried at other total moments. Other methods began from r²SCAN+rVV10's moments, and on a slab kept an open shell's total. The lowest state is given, and that search can miss a lower one. The values in HSE06-D3(BJ), rev-vdW-DF2 and RPBE are such single points on r²SCAN+rVV10's structures, and not those methods' own minima or saddles. RPBE has no dispersion term, so can put a state that dispersion binds, as it does a large adsorbed molecule, far too high. The values on a finer k-mesh are single points on the same structures. Short launches in RPBE start each run, seed its spins, and print the charges of r²SCAN+rVV10's orbitals, which they then hold still. Their energies and forces, of which VASP can warn, aren't used.", "search": "Paths were searched with the potential PET-MAD (PET-MAD-S 1.6, learned from r²SCAN without spin), with D3(BJ) added. From 6 choices of reacting atoms it relaxed 224 poses with the bonds half made, tried to climb from 37 of them to saddles, and drove the bonds from 20 other starts, and found 44 paths, repeats included. The choices were of these sorts: through a ring of four atoms; with the hydrogen passed on by an OH bonded to one Si; with the hydrogen passed on by an OH bonded to one Hf and one Si. A second learned potential made 176 further searches for saddles. 8 of the lowest paths were then tried in DFT. The record gives one that runs downhill from the gas if there is one, and otherwise the lowest, preferring those without side reactions. Each saddle has a negative curvature in DFT, and was followed down on both sides. A lower path, or another reaction altogether, may exist.", "clusters": "A value “on a cluster” is the slab's in HSE06-D3(BJ), plus the named method's less HSE06-D3(BJ)'s on C3H18HfO6Si2, which is cut from each structure around the reacting atoms, with H on its 9 cut bonds. A gas is its own cluster. Those runs are PySCF's, all-electron and scalar-relativistic (X2C), with density fitting and no counterpoise correction. The functionals are in x2c-TZVPPall with added diffuse functions, and the VV10 and rVV10 terms are evaluated on densities that were converged without them. Whatever the cluster leaves out, such as most of a molecule's binding by dispersion, stays the hybrid's. As a test of the cut, the change from r²SCAN+rVV10 to HSE06-D3(BJ) in the barrier differs by 0.03 eV between cluster and slab, or 2% of that value. In six other cases, ωB97M-V's values on a cluster lay a mean 0.07 eV (6%) from its values on the whole slab in our DFT code, mostly binding more, and 0.19 eV (25%) for one adsorption.", "zero_point_terms": "They are harmonic, from the vibrations of 15 atoms at and around the reacting bonds, with all the others held. Each is for r²SCAN+rVV10's own states, and needn't suit a method whose value is between others. DFT's are from central differences of 0.03 Å, which soften the turning of an X–H, so that a free H₂'s or HF's reads up to about 200i cm⁻¹. "}, "known_errors": ["This sort of step hasn't been checked against measurements. Where 17 of our saddles' energies from the gas were set against experiments, mostly for small molecules on silicon and metals, r²SCAN+rVV10 was off by 0.38 eV on average (70% of their mean size), and too low in 16. On the same structures the error was 0.30 eV (55%) in rev-vdW-DF2, 0.28 eV (51%) in RPBE. These checks, and any counts of repeated searches, are from calculations in our DFT code, another code. On our DFT code's structures for 81 cases, VASP's barriers and energies differed from that code's by a mean 0.016 eV in r²SCAN+rVV10 (1.4% of their mean size), by 0.009 eV or less in HSE06-D3(BJ) and RPBE (under 1%), and by 0.031 eV in rev-vdW-DF2 (3%). In the 38 quickest of 64 cases that were repeated whole, r²SCAN+rVV10's values differed by a median 0.013 eV (1%). But three of those searches ended with another path or site, and had values up to fourfold, or 1.5 eV, apart.", "In 97 random steps of this kind, searched with one potential, a second search with twice the tries found a path more than 0.1 eV lower, or one with no barrier, in 16, where barriers averaged 0.9 eV. Three slower ones hadn't ended, and neither search can find a mechanism that wasn't among its routes.", "In our DFT code, a finer k-mesh moved barriers and reaction energies by under 0.01 eV on average (under 1%), and by 0.17 eV at most.", "Energies are electronic ones, extrapolated to no smearing, with no zero-point, thermal or entropy terms and no spin–orbit coupling. They hold for this slab and coverage, and the slab's size wasn't varied for this case."], "reacting_bonds": {"site_and_mechanism": "with the hydrogen passed on by an OH bonded to one Si", "bonds_to_form": ["O105–H117", "O116–H109"], "bonds_to_break": ["O116–C114", "C113–H117", "O105–H109"]}, "outcome": "Two saddles were found on the path.", "values": [{"quantity": "barrier", "definition": "The energy of saddle 2 less that of the surface before the step. It's the path's largest rise from a minimum to a later saddle. The path itself starts 0.37 eV above the latter, and no barrier between those two was calculated.", "eV": {"r²SCAN+rVV10": 1.62, "HSE06-D3(BJ)": 1.8, "rev-vdW-DF2": 1.52, "RPBE": 1.61, "ωB97M-V on a cluster": 1.84, "r²SCAN+rVV10 on a finer k-mesh": 1.62}, "agreement": "The slab's 3 methods with dispersion span 0.28 eV, or 17% of r²SCAN+rVV10's value.", "zero_point_term_to_add_eV": {"r²SCAN+rVV10": -0.16}}, {"quantity": "reverse barrier", "definition": "The energy of saddle 2 less that of the path's end. It's the largest such rise on the way back from the path's end.", "eV": {"r²SCAN+rVV10": 1.03, "HSE06-D3(BJ)": 1.28, "rev-vdW-DF2": 0.99, "RPBE": 1.23, "ωB97M-V on a cluster": 1.4, "r²SCAN+rVV10 on a finer k-mesh": 1.03}, "agreement": "The slab's 3 methods with dispersion span 0.29 eV, or 28% of r²SCAN+rVV10's value.", "zero_point_term_to_add_eV": {"r²SCAN+rVV10": -0.08}}, {"quantity": "reaction energy", "definition": "The energy of the products apart less that of the surface before the step. It's negative where the step releases energy. The surface after was relaxed from this path's end, and may not be in its lowest form.", "eV": {"r²SCAN+rVV10": 1.13, "HSE06-D3(BJ)": 1.08, "rev-vdW-DF2": 1.04, "RPBE": 0.31, "ωB97M-V on a cluster": 0.97, "r²SCAN+rVV10 on a finer k-mesh": 1.13}, "agreement": "The slab's 3 methods with dispersion agree on the sign, and span 0.09 eV, or 8% of r²SCAN+rVV10's value. RPBE, without dispersion, has the same sign as r²SCAN+rVV10.", "zero_point_term_to_add_eV": {"r²SCAN+rVV10": -0.13}}, {"quantity": "reaction energy to the lowest product found", "definition": "The same equation's energy, to the lowest product of a separate search over sites and conformers, which a learned potential proposed and DFT relaxed. No path to that product was calculated. This case's series take this value. Its route or site, before it relaxed: with the hydrogen passed on by an OH bonded to one Hf and one Si. In it O104 is bonded to H139, Si81 and Hf112; H108 is bonded to O138; O138 is bonded to H108 and Hf112; H139 is bonded to O104.", "eV": {"r²SCAN+rVV10": 0.93, "HSE06-D3(BJ)": 0.92, "rev-vdW-DF2": 0.87, "RPBE": 0.28, "r²SCAN+rVV10 on a finer k-mesh": 0.94}, "agreement": "The slab's 3 methods with dispersion agree on the sign, and span 0.06 eV, or 6% of r²SCAN+rVV10's value. RPBE, without dispersion, has the same sign as r²SCAN+rVV10."}, {"quantity": "reaction energy before anything leaves", "definition": "The energy of the path's end less that of the surface before the step.", "eV": {"r²SCAN+rVV10": 0.59, "HSE06-D3(BJ)": 0.52, "rev-vdW-DF2": 0.53, "RPBE": 0.38, "ωB97M-V on a cluster": 0.44, "r²SCAN+rVV10 on a finer k-mesh": 0.59}, "agreement": "The slab's 3 methods with dispersion agree on the sign, and span 0.07 eV, or 12% of r²SCAN+rVV10's value. RPBE, without dispersion, has the same sign as r²SCAN+rVV10.", "zero_point_term_to_add_eV": {"r²SCAN+rVV10": -0.09}}, {"quantity": "desorption energy of what leaves", "definition": "The energy of the products apart less that of the path's end. It includes the surface's relaxation afterwards, and no barrier to it was searched for.", "eV": {"r²SCAN+rVV10": 0.53, "HSE06-D3(BJ)": 0.56, "rev-vdW-DF2": 0.51, "RPBE": -0.07, "ωB97M-V on a cluster": 0.53, "r²SCAN+rVV10 on a finer k-mesh": 0.53}, "agreement": "The slab's 3 methods with dispersion agree on the sign, and span 0.05 eV, or 9% of r²SCAN+rVV10's value. RPBE, without dispersion, has the opposite sign to r²SCAN+rVV10.", "zero_point_term_to_add_eV": {"r²SCAN+rVV10": -0.04}}], "rate_constants": {"about": "log₁₀ of rates in s⁻¹ over one saddle at one site, by harmonic transition-state theory. Each takes its method's energies, and r²SCAN+rVV10's quantum vibrations of the atoms that the zero-point terms cover, with those under 50 cm⁻¹ raised to that. The spread is that of the methods with dispersion. It isn't the whole error, since tunnelling, other paths, anharmonic motion and the other atoms' entropy are left out. None is given where a barrier is too low for the theory, or from a molecule that the method binds by under 3kT. They haven't been checked against measurements, and aren't rates of growth or etching.", "tables": [{"of": "From the surface before the step over saddle 2.", "rates": [{"celsius": 100, "log10_per_second": {"r²SCAN+rVV10": -7.5, "HSE06-D3(BJ)": -9.8, "rev-vdW-DF2": -6.1, "RPBE": -7.3, "ωB97M-V on a cluster": -10.4}, "spread_in_decades": 4.3}, {"celsius": 200, "log10_per_second": {"r²SCAN+rVV10": -3.2, "HSE06-D3(BJ)": -5.1, "rev-vdW-DF2": -2.2, "RPBE": -3.1, "ωB97M-V on a cluster": -5.6}, "spread_in_decades": 3.4}, {"celsius": 300, "log10_per_second": {"r²SCAN+rVV10": -0.4, "HSE06-D3(BJ)": -2.0, "rev-vdW-DF2": 0.4, "RPBE": -0.3, "ωB97M-V on a cluster": -2.4}, "spread_in_decades": 2.8}, {"celsius": 400, "log10_per_second": {"r²SCAN+rVV10": 1.5, "HSE06-D3(BJ)": 0.2, "rev-vdW-DF2": 2.3, "RPBE": 1.6, "ωB97M-V on a cluster": -0.1}, "spread_in_decades": 2.4}]}, {"of": "Backwards from the path's end over saddle 2. The molecule can desorb instead, so this doesn't rank gases by how readily they react.", "rates": [{"celsius": 100, "log10_per_second": {"r²SCAN+rVV10": -1.3, "HSE06-D3(BJ)": -4.7, "rev-vdW-DF2": -0.8, "RPBE": null, "ωB97M-V on a cluster": -6.4}, "spread_in_decades": 5.6}, {"celsius": 200, "log10_per_second": {"r²SCAN+rVV10": 1.4, "HSE06-D3(BJ)": -1.3, "rev-vdW-DF2": 1.7, "RPBE": null, "ωB97M-V on a cluster": -2.6}, "spread_in_decades": 4.3}, {"celsius": 300, "log10_per_second": {"r²SCAN+rVV10": 3.1, "HSE06-D3(BJ)": 0.9, "rev-vdW-DF2": 3.4, "RPBE": null, "ωB97M-V on a cluster": -0.2}, "spread_in_decades": 3.6}, {"celsius": 400, "log10_per_second": {"r²SCAN+rVV10": 4.3, "HSE06-D3(BJ)": 2.4, "rev-vdW-DF2": 4.5, "RPBE": null, "ωB97M-V on a cluster": 1.5}, "spread_in_decades": 3.0}]}]}, "notes": ["Where two minima follow each other on the path, the saddle between them wasn't located. They can differ in conformation or in bonding.", "HSE06-D3(BJ)'s exact exchange is on VASP's coarser grid (PRECFOCK = Fast). "], "states": {"about": "All of these are r²SCAN+rVV10's, unless a key names another method. An atom's number is its place in the cell, and a bonded neighbour is any atom within about 1.3 times the sum of the covalent radii, which at a saddle can be a mere contact. Energies count from the surface before the step, with any arriving gas far away. An imaginary wavenumber is from DFT's curvature along a direction that the optimiser's model gave, so its size is roughly a lower limit. Stiff vibrations are the harmonic ones above 1300 cm⁻¹, of the atoms around the reacting bonds alone. A slab's gap and edges are those of the whole thin slab at its k-points, surface states and underside included, so they aren't the material's own. Where a molecule has no bound empty level, its LUMO is a state of its box. The dipole is the whole cell's, and is positive where its positive end is on top. Bader's charges are from VASP's smooth valence density, in basins that critic2 found, and in tests lay up to 0.23 e from those of our DFT code (about 6% of Si's, and 10% of H's). Bader's charges are left out where their basins were doubtful, and on a slab with covalent bonds between like atoms, where their signs can mislead. Hirshfeld's are on another scale, and are usually several times smaller. ", "in_order": [{"state": "the surface before the step", "is": "a minimum", "energy_eV": 0.0, "lengths_Å": {"O105–H117": 4.21, "O116–H109": 3.37, "O116–C114": 1.41, "C113–H117": 1.09, "O105–H109": 1.0}, "bonded_neighbours_Å": {"O105": "H109 1.00, Si82 1.61", "H109": "O105 1.00", "C113": "H117 1.09, H118 1.09, H119 1.10, C114 1.52", "C114": "H120 1.10, O116 1.41, C113 1.52, C115 1.52", "O116": "C114 1.41, Hf112 1.91", "H117": "C113 1.09"}, "bader_charges_e": {"O105": -1.5, "H109": 0.67, "C113": 0.07, "C114": 0.59, "O116": -1.21, "H117": -0.05}, "hirshfeld_charges_e": {"O105": -0.29, "H109": 0.11, "C113": -0.12, "C114": 0.05, "O116": -0.32, "H117": 0.04}, "gap_eV": {"r²SCAN+rVV10": 5.17, "HSE06-D3(BJ)": 6.13}, "band_edges_from_the_vacuum_eV": {"r²SCAN+rVV10": {"highest_filled": -6.5, "lowest_empty": -1.33}, "HSE06-D3(BJ)": {"highest_filled": -7.28, "lowest_empty": -1.15}}, "dipole_e_Å": 0.17}, {"state": "the path's start", "is": "a minimum", "energy_eV": 0.37, "lengths_Å": {"O105–H117": 3.79, "O116–H109": 1.94, "O116–C114": 1.41, "C113–H117": 1.1, "O105–H109": 0.97}, "other_bonds_since_the_reactants": "O105–Hf112 formed"}, {"state": "saddle 1", "is": "a saddle", "energy_eV": 0.48, "lengths_Å": {"O105–H117": 3.41, "O116–H109": 1.25, "O116–C114": 1.44, "C113–H117": 1.09, "O105–H109": 1.15}, "angles_deg": {"C113–H117–O105": 107, "H109–O105–H117": 34, "C114–O116–H109": 115, "O105–H109–O116": 148}, "imaginary_wavenumber_per_cm": 369, "bonded_neighbours_Å": {"O105": "H109 1.15, Si82 1.59, Hf112 2.46", "H109": "O105 1.15, O116 1.25, Hf112 2.31", "C113": "H118 1.09, H117 1.09, H119 1.09, C114 1.52", "C114": "H120 1.10, O116 1.44, C115 1.51, C113 1.52", "O116": "H109 1.25, C114 1.44, Hf112 2.10", "H117": "C113 1.09"}, "bader_charges_e": {"O105": -1.53, "H109": 0.66, "C113": 0.05, "C114": 0.53, "O116": -1.22, "H117": -0.02}, "hirshfeld_charges_e": {"O105": -0.33, "H109": 0.09, "C113": -0.11, "C114": 0.06, "O116": -0.25, "H117": 0.04}, "gap_eV": {"r²SCAN+rVV10": 4.85, "HSE06-D3(BJ)": 5.81}, "dipole_e_Å": 0.26, "other_bonds_since_the_reactants": "O105–Hf112 formed"}, {"state": "intermediate 1", "is": "a minimum", "energy_eV": 0.29, "lengths_Å": {"O105–H117": 3.67, "O116–H109": 0.99, "O116–C114": 1.46, "C113–H117": 1.09, "O105–H109": 1.73}, "other_bonds_since_the_reactants": "O105–Hf112 formed"}, {"state": "intermediate 2", "is": "a minimum", "energy_eV": 0.11, "lengths_Å": {"O105–H117": 2.59, "O116–H109": 0.99, "O116–C114": 1.47, "C113–H117": 1.09, "O105–H109": 3.47}, "other_bonds_since_the_reactants": "O105–Hf112 formed, and Hf112–O116 lengthened by over a fifth, and O104–Hf112 parted"}, {"state": "saddle 2", "is": "a saddle", "energy_eV": 1.62, "lengths_Å": {"O105–H117": 1.44, "O116–H109": 0.97, "O116–C114": 2.31, "C113–H117": 1.25, "O105–H109": 3.58}, "angles_deg": {"C113–H117–O105": 175, "H109–O105–H117": 70, "C114–O116–H109": 109, "O105–H109–O116": 14}, "imaginary_wavenumber_per_cm": 433, "bonded_neighbours_Å": {"O105": "Si82 1.61, Hf112 2.18", "H109": "O116 0.97", "C113": "H119 1.09, H118 1.09, H117 1.25, C114 1.39", "C114": "H120 1.09, C113 1.39, C115 1.47", "O116": "H109 0.97, Hf112 2.10", "H117": "C113 1.25"}, "bader_charges_e": {"O105": -1.45, "H109": 0.65, "C113": -0.05, "C114": -0.1, "O116": -1.27, "H117": 0.37}, "hirshfeld_charges_e": {"O105": -0.34, "H109": 0.14, "C113": -0.11, "C114": 0.12, "O116": -0.31, "H117": 0.07}, "gap_eV": {"r²SCAN+rVV10": 2.77, "HSE06-D3(BJ)": 3.84}, "dipole_e_Å": 0.65, "other_bonds_since_the_reactants": "O105–Hf112 formed, and O104–Hf112 parted"}, {"state": "the path's end", "is": "a minimum", "energy_eV": 0.59, "lengths_Å": {"O105–H117": 0.98, "O116–H109": 0.96, "O116–C114": 3.61, "C113–H117": 2.32, "O105–H109": 3.7}, "bonded_neighbours_Å": {"O105": "H117 0.98, Si82 1.65, Hf112 2.45", "H109": "O116 0.96", "C113": "H118 1.09, H119 1.09, C114 1.33", "C114": "H120 1.09, C113 1.33, C115 1.49", "O116": "H109 0.96, Hf112 2.03", "H117": "O105 0.98"}, "hirshfeld_charges_e": {"O105": -0.26, "H109": 0.15, "C113": -0.09, "C114": -0.02, "O116": -0.36, "H117": 0.14}, "gap_eV": {"r²SCAN+rVV10": 5.05, "HSE06-D3(BJ)": 6.01}, "dipole_e_Å": 0.22, "other_bonds_since_the_reactants": "O105–Hf112 formed, and O104–Hf112 parted"}, {"state": "the surface after the step", "is": "a minimum", "lengths_Å": {"O105–H117": 0.97, "O116–H109": 0.96, "O105–H109": 3.54}, "stiff_vibrations_per_cm": [3690, 3814], "bonded_neighbours_Å": {"O105": "H117 0.97, Si82 1.65, Hf112 2.48", "H109": "O116 0.96", "O116": "H109 0.96, Hf112 2.05", "H117": "O105 0.97"}, "bader_charges_e": {"O105": -1.46, "H109": 0.65, "O116": -1.33, "H117": 0.67}, "hirshfeld_charges_e": {"O105": -0.25, "H109": 0.16, "O116": -0.36, "H117": 0.16}, "gap_eV": {"r²SCAN+rVV10": 5.01, "HSE06-D3(BJ)": 5.95}, "band_edges_from_the_vacuum_eV": {"r²SCAN+rVV10": {"highest_filled": -6.41, "lowest_empty": -1.4}, "HSE06-D3(BJ)": {"highest_filled": -7.2, "lowest_empty": -1.24}}, "dipole_e_Å": 0.15, "other_bonds_since_the_reactants": "O105–Hf112 formed, and O104–Hf112 parted"}, {"state": "the leaving gas", "is": "a molecule of C₃H₆", "bonded_neighbours_Å": {"C113": "H118 1.08, H119 1.09, C114 1.33", "C114": "H120 1.09, C113 1.33, C115 1.49"}, "hirshfeld_charges_e": {"C113": -0.11, "C114": -0.03}, "homo_lumo_gap_eV": {"r²SCAN+rVV10": 6.01, "HSE06-D3(BJ)": 6.59}}]}, "structures": {"about": "Positions in Å of the reacting groups and the atoms that hold them, with the vacuum along +z. The slab is periodic in its plane, so two bonded atoms may be printed a cell apart. The minima and saddles are r²SCAN+rVV10's.", "the path's start": "Si82 3.37 2.70 12.73; O105 3.34 1.82 14.09; H109 2.68 1.82 14.80; Hf112 4.35 -0.23 15.32; C113 0.41 0.60 16.78; C114 1.82 0.29 17.27; C115 1.91 -1.11 17.84; O116 2.72 0.48 16.20; H117 0.36 1.63 16.42; H118 -0.33 0.49 17.58; H119 0.15 -0.10 15.97; H120 2.07 1.01 18.06; H121 2.91 -1.29 18.23; H122 1.71 -1.85 17.06; H123 1.19 -1.25 18.65", "saddle 1": "Si82 3.37 2.68 12.74; O105 3.36 1.78 14.06; H109 2.82 1.48 15.03; Hf112 4.46 -0.15 15.13; C113 1.14 1.96 17.23; C114 2.50 1.29 17.27; C115 2.60 0.23 18.35; O116 2.73 0.68 15.99; H117 1.10 2.71 16.43; H118 0.94 2.48 18.18; H119 0.36 1.22 17.07; H120 3.28 2.05 17.42; H121 3.59 -0.23 18.35; H122 1.85 -0.54 18.19; H123 2.42 0.68 19.33", "saddle 2": "Si82 3.35 2.62 12.76; O105 3.09 1.89 14.17; H109 0.69 0.28 16.29; Hf112 3.01 -0.01 15.24; C113 2.13 3.68 15.93; C114 1.40 2.91 16.83; C115 -0.06 3.03 17.04; O116 1.18 0.90 15.72; H117 2.52 2.83 15.10; H118 3.12 3.97 16.27; H119 1.58 4.43 15.36; H120 1.95 2.33 17.57; H121 -0.50 2.14 17.48; H122 -0.58 3.32 16.13; H123 -0.19 3.86 17.75", "the path's end": "Si82 3.38 2.64 12.73; O105 3.14 1.90 14.18; H109 0.57 0.18 16.20; Hf112 2.98 -0.24 15.36; C113 2.76 4.75 15.58; C114 2.31 3.96 16.56; C115 0.89 3.89 17.02; O116 1.18 0.66 15.63; H117 2.88 2.55 14.87; H118 3.81 4.79 15.31; H119 2.09 5.41 15.03; H120 3.02 3.33 17.09; H121 0.49 2.88 16.85; H122 0.27 4.61 16.50; H123 0.83 4.08 18.09"}, "run_times": ["search for the lowest product with the learned potential PET-MAD and D3(BJ), 2 runs (145 to 157 atoms): 807 to 976 s each on 16 vCPUs (AMD EPYC).", "first guesses at the step's saddles with the learned potential PET-MAD and D3(BJ), 2 runs (145 to 157 atoms): 585 to 870 s each on 16 vCPUs (AMD EPYC, Intel Xeon).", "relaxations with a learned potential, and not DFT, 2 runs (136 to 145 atoms): 24 to 83 s each on one shared H100.", "checks of the proposed structures with the learned potential PET-MAD and D3(BJ), 3 runs (145 to 157 atoms): 84 to 303 s each on 8 vCPUs (AMD EPYC, Intel Xeon).", "search for the step's paths with the learned potential PET-MAD and D3(BJ) (145 atoms): 5,915 s on 16 vCPUs (Intel Xeon).", "searches for saddles and their ends with a learned potential, and not DFT, 3 runs (145 atoms): 34 to 174 s each on one shared H100.", "single points of a molecule or a capped cluster in HSE06-D3(BJ), ωB97M-V, r²SCAN+rVV10, in a triple-zeta basis, in PySCF, 4 runs (30 atoms): 248 to 398 s each on 16 vCPUs (AMD EPYC, Intel Xeon).", "single points of a molecule or a capped cluster in HSE06-D3(BJ), ωB97M-V, r²SCAN+rVV10, in a triple-zeta basis, in PySCF, 2 runs (9 to 21 atoms): 32 to 192 s each on 8 vCPUs (AMD EPYC)."]}